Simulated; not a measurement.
{"formula": "Cs3Cd2F7", "space_group": "I4/mmm", "property": "orbital make-up of the electronic states", "method": {"name": "r²SCAN, with Löwdin's projections of the states", "program": "our DFT code", "known_error": "In our tests on 61 crystals, our DFT code and VASP agreed within 0.05 eV on a centre and 1 point on a share nine times in ten, but another choice of orbitals often changes a share by 10 to 60% of itself, and typically moves a centre by 0.1 eV, or by 0.3 for an early metal's d and 0.7 for a metal's p."}, "notes": ["Our DFT code projects the states on free atoms' orbitals, made orthogonal by Löwdin's method, and our own script averages over energy, so counts and shares are approximate.", "A shell's centre is the mean energy of the middle 80% of its filled states, over all its element's atoms, and its marks are the means around their 10% and 90% points. Its count includes its share of the bonds, so a formally empty shell has one too.", "What a shell has below the lowest energy that is counted, as in the 2s bands of N, O and F, is left out, so its count can be short.", "In our tests against measurement (in arXiv:1505.05245 and arXiv:2007.11150), r²SCAN put the d states of Zn and Cd 1.6 to 3.2 eV too high.", "Energies are from the valence-band top, and states are counted down to −12 eV, or −17 for Cs 5p and Cd 4d. A shell may have gaps between its marks, so its centre is a mean and needn't be a level. Weight in a distant band can pull a mark far out, and the centre too.", "The shares of the highest filled and the lowest empty state are means over any states that are degenerate with them. Those within 0.3 eV can differ, since a flatter band nearby can outweigh that state.", "The empty d shell of Cs isn't projected on, so the other atoms' shares take in part of that weight.", "These states are calculated without spin–orbit coupling, which would split Cs 5p.", "The remaining notes are on the crystal's structure and ground state.", "The gap of a halide in r²SCAN is typically 25 to 35% too narrow, by our tests."], "caution": "Some of these results are doubtful; see the notes after them.", "structure": {"cell": {"a": 4.482, "c": 23.646}, "sites": [["Cs", "2a", 0, 0, 0], ["Cs", "4e", 0, 0, 0.1857], ["Cd", "4e", 0, 0, 0.4052], ["F", "2b", 0, 0, 0.5], ["F", "4e", 0, 0, 0.3118], ["F", "8g", 0, 0.5, 0.0943]], "relaxed_in": "r²SCAN", "starting_structure": "a calculated one from the Open Quantum Materials Database"}, "values": {"filled_shells": {"Cs 5p": {"electrons_per_atom": 5.9, "centre_eV": -5.34, "lower_mark_eV": -5.8, "upper_mark_eV": -4.2}, "Cd 4d": {"electrons_per_atom": 9.9, "centre_eV": -5.14, "lower_mark_eV": -5.9, "upper_mark_eV": -2.9}, "F 2p": {"electrons_per_atom": 5.8, "centre_eV": -1.56, "lower_mark_eV": -4.0, "upper_mark_eV": -0.8}}, "shares_within_0.3_eV_of_the_valence_band_top_percent": {"F 2p": 77, "Cd 4d": 22, "the rest": 1}, "shares_within_0.3_eV_of_the_conduction_band_bottom_percent": {"F 2p": 5, "the rest": 95}, "shares_of_the_highest_filled_state_percent": {"F 2p": 75, "Cd 4d": 25}, "shares_of_the_lowest_empty_state_percent": {"F 2p": 3, "the rest": 97}}, "ground_state": {"method": "r²SCAN", "program": "our DFT code", "energy_above_hull_meV_per_atom": 0, "magnetic_order": "none"}, "notes_on_the_results": {"notes": ["The highest energy at which Cs 5p holds most of the states is −4.71 eV, with no empty range between that and the next filled states.", "The rest of the states lies in shells that aren't named, such as most elements' outer s, or in no orbital, as between the atoms. At the conduction-band bottom it is so large that the named shells are a poor description. Most metals' empty p shells aren't projected on, so their neighbours' counts and shares take in part of that weight."]}, "run_times": {"this_property": ["Our DFT code, r²SCAN single point with density of states (12 atoms, 6×6×6 k-mesh, 13×13×13 k-mesh for the density of states): 28 s on 16 vCPUs (Intel Xeon)."]}}